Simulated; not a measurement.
{"formula": "KAuS2", "space_group": "P4/mbm", "property": "orbital make-up of the electronic states", "method": {"name": "r²SCAN+rVV10, with Löwdin's projections of the states", "program": "our DFT code", "known_error": "In our tests on 61 crystals, our DFT code and VASP agreed within 0.05 eV on a centre and 1 point on a share nine times in ten, but another choice of orbitals often changes a share by 10 to 60% of itself, and typically moves a centre by 0.1 eV, or by 0.3 for an early metal's d and 0.7 for a metal's p."}, "notes": ["Our DFT code projects the states on free atoms' orbitals, made orthogonal by Löwdin's method, and our own script averages over energy, so counts and shares are approximate.", "A shell's centre is the mean energy of the middle 80% of its filled states, over all its element's atoms, and its marks are the means around their 10% and 90% points. Its count includes its share of the bonds, so a formally empty shell has one too.", "Energies are from the valence-band top, and states are counted down to −12 eV, or −17 for K 3p and S 3p. A shell may have gaps between its marks, so its centre is a mean and needn't be a level. Weight in a distant band can pull a mark far out, and the centre too.", "The shares of the highest filled and the lowest empty state are means over any states that are degenerate with them. Those within 0.3 eV can differ, since a flatter band nearby can outweigh that state.", "The rest of the states lies in shells that aren't named, such as most elements' outer s, or in no orbital, as between the atoms. Most metals' empty p shells aren't projected on, so their neighbours' counts and shares take in part of that weight.", "These states are calculated without spin–orbit coupling, which would split Au 5d.", "The remaining notes are on the crystal's structure and ground state.", "The gap in r²SCAN+rVV10 is typically 20 to 30% too narrow, by our tests."], "values": {"filled_shells": {"K 3p": {"electrons_per_atom": 6.0, "centre_eV": -13.17, "lower_mark_eV": -13.5, "upper_mark_eV": -12.8}, "Au 5d": {"electrons_per_atom": 9.1, "centre_eV": -4.43, "lower_mark_eV": -6.1, "upper_mark_eV": -2.3}, "S 3p": {"electrons_per_atom": 4.8, "centre_eV": -2.29, "lower_mark_eV": -5.7, "upper_mark_eV": -0.5}}, "shares_within_0.3_eV_of_the_valence_band_top_percent": {"S 3p": 82, "Au 5d": 16, "the rest": 2}, "shares_within_0.3_eV_of_the_conduction_band_bottom_percent": {"S 3p": 64, "Au 5d": 24, "the rest": 11}, "shares_of_the_highest_filled_state_percent": {"S 3p": 83, "Au 5d": 16, "the rest": 2}, "shares_of_the_lowest_empty_state_percent": {"S 3p": 62, "Au 5d": 23, "the rest": 14}}, "structure": {"cell": {"a": 7.405, "c": 3.501}, "sites": [["K", "2a", 0, 0, 0], ["Au", "2d", 0, 0.5, 0], ["S", "4h", 0.1517, 0.6517, 0.5]], "relaxed_in": "r²SCAN+rVV10", "starting_structure": "a calculated one, made by putting other elements into a structure from the Materials Project or the Crystallography Open Database and relaxing it with the learned potential PET-OMat"}, "ground_state": {"method": "r²SCAN+rVV10", "program": "our DFT code", "energy_above_hull_meV_per_atom": 0, "magnetic_order": "none"}, "notes_on_the_results": {"notes": ["The highest energy at which K 3p holds most of the states is −12.82 eV, with no empty range between that and the next filled states."]}, "run_times": {"this_property": ["Our DFT code, r²SCAN+rVV10 single point with density of states (8 atoms, 112 k-points, 1,024-point k-mesh for the density of states): 19 s on 16 vCPUs (Intel Xeon)."]}}